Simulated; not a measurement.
{"formula": "In2ZrBr4Cl2", "space_group": "C2/m", "property": "electric field gradients and quadrupole couplings", "method": {"name": "r²SCAN+rVV10", "program": "dft", "known_error": "In our tests on 74 crystals, 83 quadrupole couplings of various elements lay typically 10% from the measured ones, and within 25% four times in five, though small ones can be far off."}, "notes": ["The gradients are for atoms at rest. Vzz is the tensor's principal value of largest size. A coupling is the size of eQVzz/h, for the isotope's tabulated quadrupole moment Q (Stone, IAEA, INDC(NDS)-0833, 2021).", "Spin–orbit coupling is left out, which can move the gradients at and beside In. In our tests it moved some heavy elements' by next to nothing, and Bi's in Bi₂Se₃ by over half.", "The remaining notes are on the crystal's structure and ground state.", "The gap of a halide in r²SCAN+rVV10 is typically 25 to 35% too narrow, by our tests."], "caution": "Some of these results are doubtful; see the notes after them.", "values": {"sites": {"In": {"Vzz_1e21_V_per_m2": -1.47, "asymmetry": 0.21, "isotope": "115In", "quadrupole_coupling_size_MHz": 27.5, "highest_NQR_line_MHz": 4.56}, "Zr": {"Vzz_1e21_V_per_m2": -6.0, "asymmetry": 0.2, "isotope": "91Zr", "quadrupole_coupling_size_MHz": 25.6, "highest_NQR_line_MHz": 7.61}, "Br": {"Vzz_1e21_V_per_m2": 7.18, "asymmetry": 0.9, "isotope": "79Br", "quadrupole_coupling_size_MHz": 53.6, "highest_NQR_line_MHz": 30.2}, "Cl": {"Vzz_1e21_V_per_m2": 3.1, "asymmetry": 0.05, "Vzz_axis": "towards a neighbouring Zr", "isotope": "35Cl", "quadrupole_coupling_size_MHz": 6.13, "highest_NQR_line_MHz": 3.07}}}, "structure": {"cell": {"a": 12.217, "b": 7.386, "c": 7.547, "beta": 127.55}, "sites": [["In", "4i", 0.2441, 0, 0.7392], ["Zr", "2a", 0, 0, 0], ["Br", "8j", 0.0397, 0.2502, 0.7951], ["Cl", "4i", 0.2467, 0, 0.3119]], "relaxed_in": "r²SCAN+rVV10", "starting_structure": "a calculated one from the Alexandria database"}, "ground_state": {"method": "r²SCAN+rVV10", "program": "dft", "energy_above_hull_meV_per_atom": 1, "magnetic_order": "none"}, "notes_on_the_results": {"notes": ["By Löwdin's projections, Cl's p orbital along the axis of Vzz holds 1.76 electrons, and the two across it 1.83 each on average. These counts move charge from anions to cations, so they compare only between sites with like neighbours, and to about 0.03 electron. In our tests an imbalance of under 0.2 electron followed the gradient poorly.", "Where the asymmetry is near 1, Vzz's sign and axis say little."]}, "run_times": {"this_property": ["r²SCAN+rVV10 single point with electric field gradients (9 atoms, 144 k-points): 27 s on 4 vCPUs (Intel Xeon).", "r²SCAN+rVV10 single point (9 atoms, 144 k-points): 32 s on 4 vCPUs (Intel Xeon).", "Together these used 3.9 vCPU-minutes."]}}